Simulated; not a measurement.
{"formula": "RhTeCl", "space_group": "C2/m", "property": "orbital make-up of the electronic states", "method": {"name": "r²SCAN+rVV10, with Löwdin's projections of the states", "program": "our DFT code", "known_error": "In our tests on 61 crystals, our DFT code and VASP agreed within 0.05 eV on a centre and 1 point on a share nine times in ten, but another choice of orbitals often changes a share by 10 to 60% of itself, and typically moves a centre by 0.1 eV, or by 0.3 for an early metal's d and 0.7 for a metal's p."}, "notes": ["Our DFT code projects the states on free atoms' orbitals, made orthogonal by Löwdin's method, and our own script averages over energy, so counts and shares are approximate.", "A shell's centre is the mean energy of the middle 80% of its filled states, over all its element's atoms, and its marks are the means around their 10% and 90% points. Its count includes its share of the bonds, so a formally empty shell has one too.", "Energies are from the valence-band top, and states are counted down to −12 eV, or −17 for Te 5s, Te 5p and Cl 3p. A shell may have gaps between its marks, so its centre is a mean and needn't be a level. Weight in a distant band can pull a mark far out, and the centre too.", "The shares of the highest filled and the lowest empty state are means over any states that are degenerate with them. Those within 0.3 eV can differ, since a flatter band nearby can outweigh that state.", "The rest of the states lies in shells that aren't named, such as most elements' outer s, or in no orbital, as between the atoms. Most metals' empty p shells aren't projected on, so their neighbours' counts and shares take in part of that weight.", "These states are calculated without spin–orbit coupling, which would split Te 5p."], "caution": "The crystal's structure or ground state is in some doubt; see the notes after the results.", "values": {"filled_shells": {"Rh 4d": {"electrons_per_atom": 8.2, "centre_eV": -2.2, "lower_mark_eV": -4.9, "upper_mark_eV": -0.8}, "Te 5s": {"electrons_per_atom": 1.8, "centre_eV": -11.46, "lower_mark_eV": -12.5, "upper_mark_eV": -7.7}, "Te 5p": {"electrons_per_atom": 3.8, "centre_eV": -3.24, "lower_mark_eV": -5.4, "upper_mark_eV": -0.9}, "Cl 3p": {"electrons_per_atom": 5.4, "centre_eV": -4.14, "lower_mark_eV": -5.5, "upper_mark_eV": -1.4}}, "shares_within_0.3_eV_of_the_valence_band_top_percent": {"Rh 4d": 54, "Te 5p": 27, "Cl 3p": 13, "Te 5s": 3, "the rest": 3}, "shares_within_0.3_eV_of_the_conduction_band_bottom_percent": {"Rh 4d": 50, "Te 5p": 35, "Cl 3p": 7, "Te 5s": 2, "the rest": 6}, "shares_of_the_highest_filled_state_percent": {"Rh 4d": 49, "Te 5p": 36, "Cl 3p": 11, "Te 5s": 2, "the rest": 2}, "shares_of_the_lowest_empty_state_percent": {"Rh 4d": 56, "Te 5p": 30, "Cl 3p": 5, "Te 5s": 3, "the rest": 6}}, "structure": {"cell": {"a": 13.031, "b": 3.665, "c": 6.661, "beta": 118.63}, "sites": [["Rh", "4i", 0.2485, 0, 0.2532], ["Te", "4i", 0.3664, 0, 0.0348], ["Cl", "4i", 0.1316, 0, 0.464]], "relaxed_in": "r²SCAN+rVV10", "starting_structure": "a calculated one from the Materials Project"}, "ground_state": {"method": "r²SCAN+rVV10", "program": "our DFT code", "energy_above_hull_meV_per_atom": 0, "magnetic_order": "none"}, "notes_on_the_results": {"notes": ["The remaining notes are on the crystal's structure and ground state.", "In our tests on compounds of Rh, Ir, Pd, Pt or Au with oxygen or a halogen, so narrow a gap in r²SCAN+rVV10 was typically 45 to 65% narrower than HSE06's, which may itself be too wide."]}, "run_times": {"this_property": ["Our DFT code, r²SCAN+rVV10 single point with density of states (6 atoms, 405 k-points, 2,560-point k-mesh for the density of states): 24 s on 16 vCPUs (AMD EPYC)."]}}